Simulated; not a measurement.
{"formula": "Zn3O(SO4)2", "space_group": "P2_1/m", "property": "band gap", "method": {"name": "HSE06, without phonons or spin–orbit coupling, but for the values that name the coupling", "program": "dft"}, "values": {"band_gap_eV": 5.62, "gap_type": "direct", "valence_top_at": "Γ", "conduction_bottom_at": "Γ", "least_direct_gap_eV": 5.62, "band_gap_with_spin_orbit_eV": 5.62}, "structure": {"cell": {"a": 7.398, "b": 6.651, "c": 7.929, "beta": 117.79}, "sites": [["Zn", "2a", 0, 0, 0], ["Zn", "2e", 0.1668, 0.25, 0.7782], ["Zn", "2e", 0.3741, 0.25, 0.2573], ["S", "2e", 0.5559, 0.25, 0.7146], ["S", "2e", 0.8491, 0.25, 0.3003], ["O", "2e", 0.1301, 0.25, 0.0082], ["O", "2e", 0.3984, 0.25, 0.5139], ["O", "2e", 0.4536, 0.25, 0.8359], ["O", "2e", 0.6342, 0.25, 0.258], ["O", "2e", 0.9794, 0.25, 0.5061], ["O", "4f", 0.1092, 0.5698, 0.7874], ["O", "4f", 0.3106, 0.5703, 0.2422]], "relaxed_in": "r²SCAN", "starting_structure": "a measured one from the Crystallography Open Database"}, "ground_state": {"method": "r²SCAN", "program": "dft", "energy_above_hull_meV_per_atom": 6, "band_gap_eV": 4.17, "magnetic_order": "none"}, "notes_on_the_results": {"notes": ["Spin–orbit coupling doesn't change the gap in r²SCAN on this structure, and so is taken not to change HSE06's."], "on_the_method": {"known_error": "In our tests on crystals other than halides to which it gave 4 to 6 eV, HSE06 missed 14 measured band gaps by 0.4 eV on average, nearly always too narrow, and 28 edges of absorption by as much, either way."}}, "run_times": {"this_property": ["HSE06 single point (28 atoms, 20 k-points): 39 s on 16 vCPUs (AMD EPYC).", "r²SCAN+SOC single point with band energies (28 atoms, 36 k-points, with a search for the band edges): 8.9 min on 16 vCPUs (AMD EPYC).", "Together these used 2.6 vCPU-hours.", "Of these, the runs added for a study of the band edges with spin–orbit coupling used 2.4 vCPU-hours."]}}